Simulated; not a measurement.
{"formula": "Sr2FeTcO6", "space_group": "I4/m", "property": "optical response and colour of a metal", "method": {"name": "r²SCAN+U (U = 2.5 eV on Fe)", "program": "dft", "known_error": "In our tests on 21 metals, its reflectance near 633 nm missed the measured one by 4 percentage points in the median, but by 19 to 28 in copper, TiN and AuAl₂, and in an earlier test by 38 in VN."}, "notes": ["The spectrum is that of independent particles, without local fields or spin–orbit coupling. The free electrons' damping isn't calculated, but taken as 0.1 eV. The transitions between bands are smeared by 0.1 eV, and their lifetimes, which would smooth peaks and dips, are left out.", "A reflectance is a flat surface's at normal incidence, and the colour is that of its mirror reflection in daylight. They and ε are means over polarisations. The film is free-standing and has that mean ε, and the sunlight is AM1.5G. The sphere is far smaller than the wavelength, and a value for a range is a mean over photon energy. The dip is the lowest clear local minimum from 390 to 750 nm, and its place is only rough.", "These are the figures of the magnetic order that is given, and can change much with that order. The plasma energy and colour can be far off if the moments are false.", "The lowest plasmon is taken as the first energy at which ε₁ rises through zero with an ε₂ under 2, or under 5 if that zero is sharp. The strongest peak of energy loss can lie far higher.", "The remaining notes are on the crystal's structure and ground state.", "r²SCAN+U can choose the wrong magnetic order, or give one to a crystal that really has none."], "caution": "The crystal's structure or ground state is in some doubt; see the notes after the results.", "structure": {"cell": {"a": 5.535, "c": 7.921}, "sites": [["Sr", "4d", 0, 0.5, 0.25], ["Fe", "2a", 0, 0, 0], ["Tc", "2b", 0, 0, 0.5], ["O", "4e", 0, 0, 0.2539], ["O", "8h", 0.2233, 0.2845, 0]], "relaxed_in": "r²SCAN+U (U = 2.5 eV on Fe)", "starting_structure": "a guess, made by putting other elements into another crystal's structure, and relaxing or resizing it with learned potentials"}, "values": {"unscreened_plasma_energy_of_free_electrons_eV": 2.11, "polarisation_of_plasmon_and_onset": "none, as they are those of the mean ε", "lowest_plasmon_eV": 0.91, "interband_onset_eV": null, "width_of_clear_window_above_plasmon_eV": 0.61, "reflectance_percent": {"450 nm": 19, "550 nm": 14, "633 nm": 16, "650 nm": 19}, "permittivity_at_633_nm": {"ε1": 2.8, "ε2": 3.0}, "dip_in_reflectance": {"wavelength_nm": 590, "reflectance_percent": 12}, "interband_ε2": {"0.5 eV": 1.8, "0.75 eV": 0.39, "1 eV": 0.12, "1.25 eV": 0.03, "1.5 eV": 0.75, "2 eV": 2.4, "3 eV": 2.3, "5 eV": 3.1}, "colour_CIELAB": {"L*": 45, "a*": 1, "b*": -9, "C*": 9}, "sunlight_absorbed_by_an_opaque_piece_percent": 77, "daylight_through_a_10_nm_film_percent": 82, "width_of_hyperbolic_range_eV": 0.0, "absorption_of_a_small_sphere_in_water_um2_per_um3": {"400 to 700 nm": 8.4, "700 to 1350 nm": 2.7}, "mean_interband_ε2_from_800_to_2500_nm": 0.38}, "ground_state": {"method": "r²SCAN+U", "program": "dft", "energy_above_hull_meV_per_atom": 0, "magnetic_order": "ferrimagnetic"}, "notes_on_the_results": {"notes": ["The free electrons' plasma energy is 2.11 eV (2.1 across c and 2.2 along c). With the transitions between bands, the lowest plasmon lies at 0.91 eV, where the mean ε₁ rises through zero and ε₂, with the free electrons' part, is 0.77. By axis, the lowest plasmons are: 0.90 eV across c and 0.91 eV along c.", "Up to 8 eV, the mean ε₂ of the transitions between bands has local peaks of 5.9 at 1.8 eV, 6.8 at 4.2 eV and 4.8 at 6.8 eV. It is already over 1 at 0.3 eV, the lowest energy that is looked at, so no onset is given. But it falls under 1 higher up. Counting only energies below 5 eV, it stays there longest from 0.59 eV, and that stretch ends at 1.52 eV. It stays under 1 from the plasmon up to 1.52 eV, which is a clear window of 0.61 eV.", "Between 0.5 and 5 eV, a small sphere of it in water absorbs with its most prominent peak at 0.75 eV, where its cross-section for each volume is 54 μm² per μm³ and ε is −3.4 + 1.4i for the polarisation that absorbs most. The sphere's plasmon needs ε₁ near −3.5 and a small ε₂.", "The remaining notes are on the crystal's structure and ground state.", "The Tc ions lie on a symmetry axis and, by a rough count from the net moment, may have their d level partly filled. Uniform strains that split it led to no clearly lower state, but no run started from a Jahn–Teller distortion that alternates from ion to ion. So r²SCAN+U could have missed a gap that needs such a distortion, or an order of the orbitals or charges.", "The crystal comes out as a metal with its U, which suits insulators: a U favours moments, and an order of charges or orbitals that would open a gap can be missed."]}, "run_times": {"this_property": ["r²SCAN+U single point with independent-particle optics (10 atoms, 9×9×9 k-mesh, 105 bands, k·p interpolation between the k-points, spin-polarised): 88 s on 16 vCPUs (Intel Xeon)."]}}